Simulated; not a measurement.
{"formula": "Ba9Sn3N2", "space_group": "P-3m1", "property": "surface energy and work function", "of": {"face": "(0 0 0 1)", "termination": "Sn, with 3 Ba at 0.12 Å beneath it as cut"}, "method": {"name": "r²SCAN on a slab", "program": "dft", "known_error": "In our r²SCAN tests, work functions were 0.2 eV too low on average and up to 0.7 (37 faces of 16 crystals), and five elements' mean surface energies within 21% of measurement; compounds' are untested."}, "notes": ["The surface stress is rough: in our test on one face of a metal, it went from 0.8 to 1.9 N/m with the mesh and the thickness.", "The cut breaks 11.3 Ba–Sn (3.94 Å) bonds per nm², for the two new faces together.", "The slab is bare and stoichiometric. A learned potential (PET-OMat) chose its cut and starting positions, from which r²SCAN relaxed it, with its middle held. A reconstruction may have been missed, and no other thickness was tried.", "The values leave out spin–orbit coupling."], "caution": "Some of these results are doubtful; see the notes after them.", "values": {"surface_energy_J_per_m2": 0.37, "work_function_eV": 2.54, "tensile_surface_stress_averaged_over_directions_N_per_m": 0.4, "outer_atoms_move_out_from_slab_middle_A": {"Sn": -0.3}}, "structure": {"cell": {"a": 7.828, "c": 9.646}, "sites": [["Ba", "3e", 0.5, 0, 0], ["Ba", "6i", 0.1748, 0.8252, 0.3229], ["Sn", "1a", 0, 0, 0], ["Sn", "2d", "1/3", "2/3", 0.665], ["N", "2d", "1/3", "2/3", 0.1831]], "relaxed_in": "r²SCAN", "starting_structure": "a calculated one from the Alexandria database", "slab": {"atoms": 28, "thickness_A": 19.3, "surface_cell": {"a": 7.83, "b": 7.83, "gamma": 120.0}}}, "ground_state": {"method": "r²SCAN", "program": "dft", "energy_above_hull_meV_per_atom": 0, "magnetic_order": "none"}, "notes_on_the_results": {"notes": ["Those differ slightly, which adds to the error of any difference between the runs, and can by itself fail a check.", "The atoms of so soft a crystal can stay where the learned potential left them, with forces under the limit, so the outer atoms' moves are unsure.", "The remaining notes are on the crystal's structure and ground state.", "The ground state's bands, in r²SCAN, touch or overlap only slightly, and that functional can close a real gap."]}, "run_times": {"this_property": ["The learned potential PET-OMat, first guess at the structure, which DFT may not use (14 atoms): 11 s on 4 vCPUs (AMD EPYC).", "The learned potential PET-OMat, screening and relaxations of candidate slabs, 3 runs (at most 112 atoms): from 91 s (1 face) to 6.5 min (12 faces) on 16 vCPUs (Intel Xeon), summing to 10 min.", "r²SCAN relaxation in a fixed cell, 4 runs (cell with vacuum): from 11 s (28 atoms, 25 k-points, 5 steps) to 2.7 min (56 atoms, 10 k-points, 5 steps) on 16 vCPUs, summing to 5.8 min.", "r²SCAN single point, 7 runs: from 12 s (28 atoms, 49 k-points, cell with vacuum) to 2.1 min (56 atoms, 21 k-points, cell with vacuum) on 16 vCPUs, summing to 7.2 min.", "r²SCAN single point (28 atoms, 49 k-points, cell with vacuum): 1.9 min on 16 vCPUs (Intel Xeon).", "Together these used 6.7 vCPU-hours.", "These runs were for 4 cuts of its faces together."]}}